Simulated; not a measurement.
{"material": "amorphous Si₄₉Te₅₁", "nominal_atomic_percent": {"Si": 49.0, "Te": 51.0}, "how_its_cells_were_made": "A learned potential (a NEP) cooled 6 melts of about 100 atoms (starting temperature 1200 K) at 0.7 K/ps, under 0.3 GPa, and another, PET-MAD, annealed them. VASP, in r²SCAN+rVV10 without spin, then relaxed each glass's atoms and volume at 0 K. The melts were cooled under a load, which was chosen to bring six trial glasses near their measured densities. So fast a quench leaves more disorder than a real glass has, and the composition may really crystallise or unmix.", "cell": "Number 4 of 6. One cell's values scatter about the glass's.", "atoms_in_the_cell": {"Si": 49, "Te": 51}, "structure": {"method": "A learned potential's quench, last relaxed in r²SCAN+rVV10 by our DFT code.", "cubic_cell_side_angstrom": 14.761, "positions_angstrom": {"Si": [[3.91, 8.45, 6.02], [7.98, 12.04, 2.8], [5.6, 6.92, 5.7], [1.77, 7.44, 5.92], [6.67, 6.28, 11.03], [4.96, 7.14, 9.42], [8.05, 3.67, 0.04], [5.13, 11.91, 12.69], [3.35, 4.25, 7.38], [13.88, 14.37, 11.31], [3.27, 4.92, 3.77], [4.37, 2.23, 6.75], [5.23, 11.37, 0.23], [4.92, 13.36, 1.44], [11.52, 13.51, 4.21], [1.92, 5.09, 5.74], [10.92, 5.83, 0.46], [2.83, 6.52, 10.26], [7.32, 12.57, 10.39], [3.91, 8.41, 2.22], [10.72, 4.38, 12.0], [9.05, 0.11, 1.1], [9.3, 5.31, 13.61], [11.97, 12.93, 7.87], [8.5, 11.98, 6.72], [9.68, 1.48, 2.94], [2.01, 13.64, 13.4], [2.54, 4.27, 9.58], [13.51, 11.5, 6.7], [7.07, 14.06, 2.03], [5.47, 5.71, 3.74], [5.13, 4.98, 12.27], [7.0, 3.97, 4.1], [0.6, 8.77, 7.49], [8.23, 4.89, 5.96], [8.14, 4.99, 9.68], [5.15, 5.67, 7.6], [0.58, 7.66, 3.84], [6.98, 4.29, 7.82], [12.57, 8.55, 2.42], [1.3, 0.44, 11.75], [10.33, 12.14, 2.73], [5.33, 2.33, 4.56], [10.88, 11.63, 9.43], [6.28, 0.26, 4.0], [10.28, 13.49, 6.2], [14.51, 3.86, 12.04], [8.6, 3.58, 2.38], [12.46, 3.12, 12.91]], "Te": [[12.99, 8.99, 6.57], [9.73, 5.84, 2.69], [13.18, 6.36, 3.71], [3.35, 2.54, 2.96], [4.65, 9.45, 8.3], [1.4, 2.45, 13.31], [8.65, 0.75, 5.31], [0.14, 13.27, 0.19], [5.55, 3.98, 14.57], [12.11, 6.23, 10.91], [8.03, 7.45, 5.8], [3.54, 10.05, 4.08], [3.25, 9.79, 0.23], [4.37, 3.05, 10.84], [9.65, 13.2, 10.97], [1.15, 11.26, 7.51], [13.52, 14.7, 8.79], [7.1, 10.95, 4.89], [2.49, 0.54, 7.12], [9.37, 10.09, 8.12], [12.4, 3.76, 0.62], [2.87, 14.47, 9.76], [10.74, 13.08, 0.43], [0.74, 7.93, 9.89], [6.12, 14.11, 11.99], [8.14, 7.45, 12.8], [0.15, 3.46, 9.57], [14.64, 3.85, 5.27], [4.18, 13.6, 3.91], [3.22, 6.54, 12.76], [10.65, 4.58, 6.66], [3.88, 0.2, 14.57], [13.89, 12.77, 4.55], [6.57, 13.01, 8.02], [14.29, 6.19, 12.89], [10.04, 6.41, 8.69], [12.03, 0.67, 12.67], [10.73, 9.82, 3.65], [13.7, 12.03, 12.44], [9.32, 2.92, 10.5], [6.53, 10.33, 11.29], [8.77, 1.48, 13.78], [2.12, 6.48, 2.07], [2.73, 11.61, 12.0], [0.06, 9.72, 2.49], [7.54, 10.55, 0.78], [6.16, 7.37, 2.0], [6.51, 1.82, 8.05], [12.08, 1.16, 3.56], [11.71, 8.2, 0.05], [12.64, 10.21, 10.38]]}}, "density": {"method": "The volume that VASP's r²SCAN+rVV10 gave after the learned potential's quench.", "known_error": "It was about 4% under the measured density in 32 chalcogenide glasses and films.", "g_per_cm3": 4.07}, "thermal_conductivity": {"method": "Calculated by the harmonic theory of Allen and Feldman, in r²SCAN+rVV10 without spin, by our plane-wave PAW DFT code. That relaxed the cell's atoms again at its volume, to 0.003 eV/Å, and found its force constants by perturbation theory, at 300 eV and Γ. They were interpolated to 4×4×4 wavevectors, with the long-ranged forces of the Born charges. A mode's diffusivity sums its couplings to the others by the heat flux, and we gave that sum's delta function a Gaussian's standard deviation of 0.46 meV, which is four spacings of the lower half of the modes. The modes have Bose–Einstein statistics, and the structure is frozen at every temperature. Anharmonicity, the long free paths of sound waves, any electrons' heat and a film's interfaces are left out.", "known_error": "It usually reads low, and it failed its check on changes. For about 35 chalcogenide glasses and films at room temperature, it gave a median of about 0.75 of the measured value, and 0.6 to 1.15 for eight in ten. Most bulk selenides read about 0.7, as did Ge₂Sb₂Te₅, the best-measured film, while one laboratory's films and two Te-rich glasses mostly read high. It followed the changes among bulk Ge–Ga–Se glasses, but among like tellurides it did worse than assuming none. Other temperatures are unchecked, and many such glasses soften or crystallise below 600 K.", "at_300_k_w_per_m_k": 0.136, "along_x_y_and_z_at_300_k_w_per_m_k": [0.145, 0.119, 0.145], "by_temperature_w_per_m_k": {"100 K": 0.115, "150 K": 0.125, "200 K": 0.131, "250 K": 0.134, "300 K": 0.136, "400 K": 0.138, "500 K": 0.14, "600 K": 0.14}}, "dielectric_response": {"method": "Perturbation theory in r²SCAN+rVV10 by our DFT code, on one shifted k-point, with the ions' part from the harmonic modes at Γ. One soft mode can dominate that part in a cell.", "known_error": "These weren't checked against measurements, and defect levels in a quenched cell's gap can inflate them. In 99 chalcogenide cells the electronic constant was a median 6% above that of a method in VASP, and the static one 9%. In this cell, the program warned that the k-points may be too few for this response.", "electronic_dielectric_constant": 9.96, "static_dielectric_constant": 12.2, "mean_born_charges_e": {"Si": 0.97, "Te": -0.93}}, "run_times": ["r²SCAN+rVV10 relaxation, perturbation theory with a field and Allen–Feldman sums in our DFT code (100 atoms): 744 s on 16 vCPUs (AMD EPYC)."]}